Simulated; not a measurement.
{"formula": "Mg6ZnFeO8", "space_group": "Cmmm", "property": "effective masses", "method": {"name": "r²SCAN+U without spin–orbit coupling or phonons, as the bare bands' conductivity masses, averaged over each edge's carriers at 300 K", "program": "The DFT code and BoltzTraP2 26.3.1"}, "notes": ["A carrier's mass is the harmonic mean over directions.", "The distance to the next band is the least at one k-point, among the states within 0.1 eV of the edge.", "The moments are held in their order, which a real crystal may have lost at 300 K. Another order, even of nearly the same energy, can halve or double a heavy mass.", "Values are capped at 50 mₑ. A heavier mass is only rough, and the interpolation's noise can make it far too light.", "The calculated cell is nearly 16 copies of a smaller one. That folds the bands, so the next band can be the same one, brought from another wavevector.", "These masses can depend strongly on the U, and with the same U two codes differed by a quarter in one of our tests. Real carriers in such a crystal may hop as small polarons, which are left out.", "The remaining notes are on the crystal's structure and ground state.", "In our tests on oxides, the gap in r²SCAN with a U missed measured ones by 0.5 eV on average, and was about as often too wide as too narrow.", "r²SCAN+U can choose the wrong magnetic order, or give one to a crystal that really has none.", "With a U, an order of the d orbitals can distort a crystal far more than it really does."], "caution": "Some of these results are doubtful; see the notes after them.", "values": {"electron_mass_mₑ": 0.35, "electron_masses_by_direction_mₑ": {"along c": 0.35, "along b": 0.35, "along a": 0.36}, "electron_density_of_states_mass_mₑ": 0.35, "effective_density_of_conduction_states_at_300_K_per_cm3": 5.2e+18, "distance_to_the_next_conduction_band_of_its_spin_eV": 0.52, "hole_mass_mₑ": 36, "hole_masses_by_direction_mₑ": {"along a": 18, "along b": "over 50", "along c": "over 50"}, "hole_density_of_states_mass_mₑ": 16, "effective_density_of_valence_states_at_300_K_per_cm3": 1.6e+21, "distance_to_the_next_valence_band_of_its_spin_eV": 0.61}, "structure": {"cell": {"a": 5.967, "b": 5.992, "c": 8.492}, "sites": [["Mg", "2a", 0, 0, 0], ["Mg", "2d", 0, 0, 0.5], ["Mg", "8m", 0.25, 0.25, 0.2483], ["Zn", "2b", 0.5, 0, 0], ["Fe", "2c", 0.5, 0, 0.5], ["O", "4e", 0.25, 0.25, 0], ["O", "4f", 0.25, 0.25, 0.5], ["O", "4k", 0, 0, 0.2505], ["O", "4l", 0, 0.5, 0.2463]], "relaxed_in": "r²SCAN+U (U = 2.5 eV on Fe)", "starting_structure": "a calculated one from the Materials Project"}, "ground_state": {"method": "r²SCAN+U", "program": "dft", "energy_above_hull_meV_per_atom": 20, "magnetic_order": "antiferromagnetic"}, "notes_on_the_results": {"notes": ["Holes: 17.8 mₑ along a, 55 along b and 110 along c, with a harmonic mean of 35.9. Their density-of-states mass, with all bands and valleys, is 16.1 mₑ. At the edge's own wavevector, the next band of its spin lies 0.89 eV lower. Among the states within 0.1 eV of the edge, that vertical distance falls to about 0.61 eV.", "The remaining notes are on the crystal's structure and ground state.", "The crystal's structure is within 0.1 Å of space group P4/mmm.", "The crystal's relaxation began in space group P4/mmm with 16 atoms in the primitive cell, and didn't keep that symmetry.", "The lowest calculated mixture of competing phases rests on the fitted energy of Fe, with which that metal's compounds are usually off by 0.1 eV for each of its atoms, and seldom by over 0.3. Alloys and other metal-rich compounds of Fe are left out in r²SCAN+U, and one of them might lower the mixture."], "on_the_method": {"known_error": "We have no test on magnets or on bands as narrow as its holes', whose masses depend strongly on the functional and the U, and whose real carriers often hop as small polarons."}}, "run_times": {"this_property": ["r²SCAN+U single point with band energies, 6 runs (32 atoms, 150 k-points, spin-polarised): from 24 s (bands at 29 k-points) to 87 s (bands at 320 k-points) on 16 vCPUs (AMD EPYC), summing to 4.4 min.", "BoltzTraP2, band interpolation and Boltzmann transport (32 atoms, 4 bands, 183 irreducible k-points): 9 s on 4 vCPUs (AMD EPYC).", "Together these used 71 vCPU-minutes."]}}